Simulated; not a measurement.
{"material": "amorphous SiO₂/largely crystalline HfO₂ with an oxide layer of 50% Mo and 50% Y", "family": "dipole layers between amorphous silica and largely crystalline hafnia", "design": {"dopant": "Y", "codopant": "Mo", "share": 50}, "added_cations_1e14_per_cm2": {"Mo": 3.63, "Y": 3.63}, "method": "Learned potentials made this structure. NEP89 quenched the two films, and PET-MAD relaxed them, and then, with every mass set to 25 u, melted the middle of the stack at 5000 K, held it at 3200 K for 4.5 ps, cooled it to 1400 K in 9 ps and then to 100 K, and relaxed it. r²SCAN at 500 eV (PAW, Γ point, dipole correction) then relaxed it for up to 12 steps, towards 0.12 eV/Å. Atoms tagged 0 stayed where the potentials put them, and those tagged 2 moved as one body. The undoped stacks' and crystalline oxides' values were calculated beforehand in the DFT code, with the same PAW files. A threshold shift is the vacuum step of a blank, which is the same stack with a layer of HfO₂, less this stack's.", "check_against_measurements": "This method missed its check: for six elements, differences between mean shifts were 0.32 V off, where 0.25 was allowed and predicting no change gives 0.44. That supports a large change's direction, and not its size. The other quantities are unchecked. No measured shift was compared for Mo. Measured with Y alone, in other stacks: −0.14 V for 0.1 nm of its oxide, and −0.22 V for 0.7 nm (Zheng et al., IEEE Transactions on Electron Devices, 2022).", "limits": "There is no silicon channel, gate metal or fixed charge, and the layer was put at the interface by hand. The potentials have no explicit long-range electrostatics. PET-MAD's energies favour large dipoles more than r²SCAN's do, so it probably exaggerates differences between layers. The slab's free faces can set its gap. The melt's height is fixed by an assumed volume for each oxide, which the added thickness mostly repeats.", "note": "This is one small glass. Its step scatters from glass to glass by 0.6 to 1.2 V, depending on the layer, so only the mean of many is a prediction. A state's shares are as the DFT code divides it among the atoms, and another division would give other shares.", "zero_of_the_shifts": "The blank only adds HfO₂ to HfO₂, which should shift nothing, yet its vacuum step lies 0.26 ± 0.05 V from that of the stack with no layer, for an unknown cause. So the zero of these shifts is unsure by about that much, and those from the blank were mostly more negative than the measured ones. This layer's mean shift is negative from the blank and positive from the stack with no layer, so the calculation doesn't show which way it moves a threshold.", "threshold_shift_of_all_cells_V": {"mean": -0.226, "standard_error": 0.074, "cells": 128, "mean_from_the_stack_with_no_layer": 0.039}, "r2SCAN": {"vacuum_step_hafnia_less_silica_eV": -1.708, "slab_gap_eV": 2.617, "highest_filled_state_shares": {"Si": 0.03, "O": 0.96, "Hf": 0.0, "Y": 0.01, "Mo": 0.0}, "lowest_empty_state_shares": {"Si": 0.0, "O": 0.39, "Hf": 0.02, "Y": 0.03, "Mo": 0.57}, "threshold_shift_V": -0.133, "largest_force_left_eV_per_angstrom": 0.052, "dopants": {"Mo": {"effective_coordination_number": 4.07, "oxygen_bond_angstrom": 1.796, "share_of_its_oxygens_on_Si": 0.12, "share_of_its_oxygens_on_Hf": 0.35}, "Y": {"effective_coordination_number": 5.31, "oxygen_bond_angstrom": 2.288, "share_of_its_oxygens_on_Si": 0.52, "share_of_its_oxygens_on_Hf": 0.1}}, "Si_O_Si_bridges": 43, "oxygens_on_one_Si": 10, "O_O_bonds": 0}, "structure_from_the_learned_potentials": {"cell_angstrom": [10.5, 10.5, 30.0], "elements": "Si O O O O Si Si O O O Si O Si O O Si Si O Si Si O O O O O O O Si O O Si O O O O O O O Si O Si Si O O Si O Si O O O O Si O O O O Si O O O Si O O Si O O Si O O Si Si Si O O O O Hf O O Hf Hf O O O O O Hf O O O O O Hf O O O Hf O O O O O O Hf O O Hf Hf Hf O O O O O Hf O O Hf Hf Hf O O Hf O O Hf O O O O Hf Hf O O Hf O Hf O Hf Hf O Hf Hf O O O Y Mo Mo O O O O O O Mo O O O O Y O O Y O O Mo O Y O", "tags": "11111010010010001101010101001101001111001001101010010010000111100101101111211121121112111212112221221111212212122111111222222121212211222212222211111111111111111111111111", "positions_angstrom": [[6.132, 5.204, 12.039], [8.496, 9.715, 12.563], [4.016, 7.786, 11.808], [6.83, 4.897, 17.268], [8.851, 3.244, 10.647], [1.683, 9.349, 5.897], [9.174, 6.865, 9.547], [3.358, 4.165, 8.492], [4.925, 0.256, 5.654], [8.641, 8.154, 10.374], [9.61, 0.079, 6.081], [5.833, 0.377, 8.121], [4.877, 2.432, 10.939], [0.012, 7.313, 8.773], [5.95, 8.423, 5.325], [5.747, 9.278, 8.391], [7.89, 2.156, 9.94], [0.031, 4.417, 12.392], [7.364, 8.308, 6.169], [3.553, 0.573, 13.218], [2.105, 6.207, 7.74], [7.668, 4.752, 12.292], [8.967, 1.576, 5.903], [7.794, 5.979, 14.922], [4.511, 8.769, 7.446], [5.468, 8.707, 9.855], [7.072, 8.589, 7.752], [4.584, 9.181, 5.851], [8.325, 0.731, 10.536], [2.398, 0.022, 12.209], [1.116, 0.447, 8.202], [4.637, 1.543, 12.317], [8.209, 4.13, 6.593], [3.106, 8.949, 5.174], [6.894, 8.383, 14.395], [2.476, 5.529, 13.095], [6.304, 2.32, 10.202], [8.343, 0.568, 15.95], [8.014, 2.541, 6.825], [8.266, 6.064, 8.493], [9.25, 8.455, 11.845], [0.682, 6.831, 7.368], [0.907, 7.991, 6.29], [10.448, 0.946, 12.011], [8.169, 7.438, 14.32], [1.533, 2.036, 8.187], [8.831, 0.774, 12.085], [8.243, 2.182, 8.397], [1.753, 5.216, 10.384], [2.145, 10.183, 7.208], [6.48, 2.259, 6.417], [1.012, 10.365, 11.398], [10.131, 0.107, 7.638], [10.202, 5.732, 6.712], [3.08, 1.597, 14.42], [7.892, 6.78, 6.0], [8.597, 5.654, 6.944], [3.987, 2.076, 7.227], [8.492, 9.428, 5.761], [9.502, 5.797, 10.663], [1.627, 4.646, 11.958], [3.882, 6.51, 9.489], [2.386, 3.233, 12.074], [5.31, 1.259, 6.858], [0.48, 10.253, 5.203], [3.727, 2.072, 9.858], [3.064, 2.584, 8.425], [1.201, 10.489, 9.776], [6.066, 6.345, 10.904], [2.675, 5.5, 9.06], [4.808, 7.347, 10.51], [9.13, 4.539, 11.572], [0.468, 9.116, 17.317], [8.813, 3.288, 15.902], [1.924, 9.274, 23.013], [0.141, 0.161, 21.116], [7.234, 9.389, 19.595], [8.906, 7.252, 12.876], [8.922, 9.274, 23.011], [3.645, 9.447, 19.402], [1.949, 6.86, 20.693], [3.674, 8.948, 24.825], [0.17, 7.923, 20.885], [7.176, 5.4, 21.06], [1.809, 0.283, 19.136], [1.92, 1.302, 22.811], [0.192, 4.186, 19.541], [5.698, 3.663, 15.054], [3.609, 5.418, 21.189], [5.423, 4.023, 23.011], [7.204, 2.722, 20.744], [8.924, 4.026, 23.015], [5.421, 6.854, 20.69], [7.0, 2.216, 17.677], [3.673, 1.256, 24.766], [0.172, 6.508, 24.776], [3.675, 10.387, 23.295], [0.168, 5.405, 21.161], [7.173, 6.506, 24.771], [1.924, 4.026, 23.01], [7.18, 7.944, 21.01], [7.189, 0.18, 21.176], [1.996, 8.292, 19.191], [5.434, 1.656, 20.754], [0.176, 3.696, 24.824], [5.715, 0.442, 19.117], [5.423, 7.802, 24.401], [0.172, 10.389, 23.296], [7.145, 4.218, 19.266], [7.172, 3.697, 24.826], [0.133, 2.712, 20.94], [0.172, 8.95, 24.824], [8.921, 1.303, 22.814], [3.87, 0.073, 17.567], [3.595, 4.199, 19.584], [3.722, 0.183, 21.03], [1.909, 2.995, 19.132], [8.927, 1.567, 20.634], [8.909, 6.78, 20.675], [8.922, 7.803, 24.402], [8.924, 6.554, 22.817], [3.674, 6.506, 24.773], [5.422, 2.551, 24.401], [5.421, 1.302, 22.815], [0.173, 1.256, 24.768], [1.883, 1.577, 20.668], [7.171, 8.948, 24.826], [4.839, 6.266, 15.824], [5.421, 6.55, 22.818], [8.958, 5.387, 19.194], [8.923, 2.551, 24.4], [1.922, 7.804, 24.405], [8.894, 0.227, 19.119], [5.308, 5.434, 19.275], [0.173, 5.141, 23.302], [5.424, 9.273, 23.009], [3.674, 5.14, 23.3], [7.174, 1.255, 24.772], [0.166, 9.381, 19.442], [7.174, 5.138, 23.299], [1.922, 6.554, 22.82], [1.923, 2.551, 24.397], [7.174, 10.389, 23.298], [3.673, 3.697, 24.825], [5.403, 5.685, 13.411], [0.168, 1.723, 17.098], [3.78, 3.699, 13.597], [6.236, 5.222, 15.64], [8.877, 1.95, 16.92], [5.696, 0.931, 15.906], [0.323, 8.889, 11.734], [5.465, 8.39, 19.162], [9.433, 8.068, 15.198], [4.459, 9.862, 13.804], [8.867, 8.23, 19.153], [0.561, 8.799, 15.603], [1.895, 5.469, 19.195], [5.073, 3.942, 11.641], [0.935, 10.375, 14.988], [9.067, 2.931, 18.909], [3.906, 7.42, 13.809], [3.878, 2.62, 17.026], [3.633, 2.72, 21.012], [6.747, 0.028, 14.172], [5.224, 2.959, 19.124], [1.952, 7.829, 15.16], [5.235, 1.519, 17.467], [3.707, 7.941, 20.935], [2.186, 1.175, 16.58], [7.889, 1.566, 13.08]]}, "structure_after_r2SCAN": {"cell_angstrom": [10.5, 10.5, 30.0], "elements": "Si O O O O Si Si O O O Si O Si O O Si Si O Si Si O O O O O O O Si O O Si O O O O O O O Si O Si Si O O Si O Si O O O O Si O O O O Si O O O Si O O Si O O Si O O Si Si Si O O O O Hf O O Hf Hf O O O O O Hf O O O O O Hf O O O Hf O O O O O O Hf O O Hf Hf Hf O O O O O Hf O O Hf Hf Hf O O Hf O O Hf O O O O Hf Hf O O Hf O Hf O Hf Hf O Hf Hf O O O Y Mo Mo O O O O O O Mo O O O O Y O O Y O O Mo O Y O", "tags": "11111010010010001101010101001101001111001001101010010010000111100101101111211121121112111212112221221111212212122111111222222121212211222212222211111111111111111111111111", "positions_angstrom": [[6.13, 5.158, 11.994], [8.512, 9.665, 12.556], [4.009, 7.718, 11.789], [6.748, 4.811, 17.128], [8.893, 3.187, 10.649], [1.683, 9.349, 5.897], [9.18, 6.846, 9.543], [3.358, 4.165, 8.492], [4.925, 0.256, 5.654], [8.616, 8.117, 10.371], [9.61, 0.079, 6.081], [5.833, 0.377, 8.121], [4.895, 2.394, 10.918], [0.012, 7.313, 8.773], [5.95, 8.423, 5.325], [5.747, 9.278, 8.391], [7.914, 2.114, 9.94], [0.029, 4.408, 12.388], [7.364, 8.308, 6.169], [3.545, 0.486, 13.146], [2.105, 6.207, 7.74], [7.662, 4.701, 12.239], [8.967, 1.576, 5.903], [7.764, 5.884, 14.858], [4.511, 8.769, 7.446], [5.47, 8.698, 9.858], [7.072, 8.589, 7.752], [4.584, 9.181, 5.851], [8.344, 0.682, 10.525], [2.416, -0.078, 12.129], [1.116, 0.447, 8.202], [4.623, 1.492, 12.284], [8.209, 4.13, 6.593], [3.106, 8.949, 5.174], [6.877, 8.299, 14.354], [2.484, 5.453, 13.091], [6.333, 2.278, 10.218], [8.204, 0.431, 15.895], [8.014, 2.541, 6.825], [8.266, 6.064, 8.493], [9.248, 8.404, 11.83], [0.682, 6.831, 7.368], [0.907, 7.991, 6.29], [10.46, 0.881, 12.004], [8.148, 7.349, 14.288], [1.533, 2.036, 8.187], [8.844, 0.726, 12.077], [8.243, 2.182, 8.397], [1.752, 5.223, 10.382], [2.145, 10.183, 7.208], [6.48, 2.259, 6.417], [1.006, 10.302, 11.364], [10.131, 0.107, 7.638], [10.202, 5.732, 6.712], [3.005, 1.501, 14.316], [7.892, 6.78, 6.0], [8.597, 5.654, 6.944], [3.987, 2.076, 7.227], [8.492, 9.428, 5.761], [9.514, 5.756, 10.638], [1.62, 4.617, 11.935], [3.894, 6.501, 9.46], [2.344, 3.186, 12.015], [5.31, 1.259, 6.858], [0.48, 10.253, 5.203], [3.742, 2.057, 9.841], [3.064, 2.584, 8.425], [1.203, 10.452, 9.756], [6.067, 6.305, 10.867], [2.675, 5.5, 9.06], [4.817, 7.323, 10.488], [9.139, 4.502, 11.551], [0.474, 9.227, 17.164], [8.639, 3.152, 15.747], [1.775, 9.259, 22.839], [-0.011, 0.142, 20.942], [7.09, 9.346, 19.413], [8.91, 7.196, 12.854], [8.774, 9.259, 22.837], [3.498, 9.41, 19.242], [1.803, 6.824, 20.519], [3.525, 8.933, 24.652], [0.026, 7.903, 20.724], [7.026, 5.38, 20.897], [1.695, 0.246, 19.003], [1.771, 1.286, 22.637], [0.049, 4.151, 19.374], [5.645, 3.568, 14.932], [3.466, 5.399, 21.01], [5.274, 4.007, 22.837], [7.055, 2.684, 20.566], [8.775, 4.011, 22.841], [5.278, 6.822, 20.511], [6.85, 2.157, 17.548], [3.524, 1.24, 24.592], [0.023, 6.492, 24.602], [3.526, 10.372, 23.121], [0.026, 5.386, 20.988], [7.024, 6.491, 24.597], [1.775, 4.011, 22.836], [7.043, 7.918, 20.828], [7.048, 0.145, 20.996], [1.85, 8.248, 19.027], [5.282, 1.615, 20.583], [0.027, 3.681, 24.651], [5.554, 0.386, 18.953], [5.274, 7.786, 24.227], [0.023, 10.374, 23.122], [6.995, 4.177, 19.108], [7.023, 3.681, 24.653], [-0.018, 2.696, 20.779], [0.023, 8.934, 24.65], [8.772, 1.287, 22.641], [3.727, 0.002, 17.398], [3.444, 4.157, 19.416], [3.59, 0.157, 20.869], [1.76, 2.954, 18.968], [8.78, 1.536, 20.463], [8.77, 6.753, 20.5], [8.774, 7.787, 24.228], [8.775, 6.538, 22.643], [3.526, 6.491, 24.599], [5.274, 2.535, 24.227], [5.272, 1.286, 22.641], [0.024, 1.241, 24.594], [1.74, 1.561, 20.509], [7.022, 8.932, 24.652], [4.755, 6.161, 15.742], [5.272, 6.534, 22.644], [8.807, 5.34, 19.044], [8.774, 2.536, 24.227], [1.773, 7.788, 24.231], [8.754, 0.205, 18.938], [5.172, 5.382, 19.108], [0.025, 5.126, 23.128], [5.275, 9.257, 22.835], [3.525, 5.124, 23.126], [7.025, 1.24, 24.598], [0.032, 9.356, 19.284], [7.025, 5.123, 23.126], [1.773, 6.538, 22.646], [1.774, 2.536, 24.223], [7.026, 10.374, 23.124], [3.524, 3.682, 24.651], [5.439, 5.653, 13.377], [0.034, 1.649, 16.938], [3.724, 3.593, 13.563], [6.163, 5.142, 15.496], [8.739, 1.856, 16.813], [5.573, 0.86, 15.761], [0.322, 8.823, 11.699], [5.325, 8.341, 18.991], [9.399, 7.936, 15.208], [4.442, 9.781, 13.742], [8.745, 8.199, 18.974], [0.521, 8.737, 15.484], [1.743, 5.433, 19.025], [5.061, 3.904, 11.62], [0.834, 10.267, 14.746], [8.937, 2.876, 18.733], [3.899, 7.362, 13.791], [3.726, 2.554, 16.838], [3.485, 2.703, 20.858], [6.73, -0.052, 14.105], [5.048, 2.899, 18.953], [1.936, 7.771, 15.117], [5.096, 1.467, 17.301], [3.563, 7.915, 20.764], [2.045, 1.078, 16.433], [7.889, 1.51, 13.06]]}, "run_times": ["melt and quench of 2 cells with the learned potential PET-MAD, 64 runs (170 atoms): 2,051 to 5,493 s each on 4 vCPUs (AMD EPYC, Intel Xeon).", "r²SCAN relaxation, 128 runs (170 atoms): 131 to 1,350 s each on 16 vCPUs (AMD EPYC, Intel Xeon).", "HSE06 single point, 4 runs (170 atoms): 487 to 845 s each on 16 vCPUs (AMD EPYC, Intel Xeon)."]}